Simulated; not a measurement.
{"formula": "VCr5Si2", "space_group": "P-4m2", "property": "magnetic moments under pressure", "method": {"name": "r²SCAN, from cells of slightly less and more volume with the shape and atoms relaxed, at 0 K", "program": "dft", "known_error": "In our tests of r²SCAN on three strongly magnetic metals, the net moment's fall with pressure was within 12% of the measured one in two of them, but three times too small in YFe₂, and in 29 crystals whose d ln m/d ln V was 1 or more, another meta-GGA found no magnetic order in half, and typically differed by a factor of two in the rest."}, "notes": ["The remaining notes are on the crystal's structure and ground state.", "r²SCAN puts the magnetic metals Cr, Fe and Co too low in energy beside many of their compounds, so one that has been made can seem unstable, most of all where that element is among its competing phases."], "caution": "The crystal's structure or ground state is in some doubt; see the notes after the results.", "values": {"log_moment_slope_with_log_volume": 15.7, "hydrostatic_bulk_modulus_GPa": 171}, "structure": {"cell": {"a": 4.527, "c": 4.516}, "sites": [["V", "1a", 0, 0, 0], ["Cr", "1d", 0, 0, 0.5], ["Cr", "4k", 0.2515, 0.5, 0.2487], ["Si", "2g", 0, 0.5, 0.7464]], "relaxed_in": "r²SCAN", "starting_structure": "a calculated one from the Open Quantum Materials Database"}, "ground_state": {"method": "r²SCAN", "program": "dft", "energy_above_hull_meV_per_atom": 10, "magnetic_order": "antiferromagnetic"}, "notes_on_the_results": {"notes": ["With 2% less and more volume (steps of 0.02 in ln V), and the shape and atoms relaxed, in the same magnetic order, the pressure changes by +3.67 and −3.15 GPa, which is a bulk modulus of 171 GPa. Each 1% of volume changes a by 0.33% and c by 0.34%.", "The integral of the spin density's size, which is 0.55 μB per atom, changes by −34.62% when squeezed and by +28.21% when stretched, so d ln m/d ln V is 15.71.", "The remaining notes are on the crystal's structure and ground state.", "DFT often gives a metal weak moments that the real one lacks, so this one's may not be real."]}, "run_times": {"this_property": ["r²SCAN relaxation in a fixed cell, 7 runs (8 atoms, 896 k-points, spin-polarised): from 36 s (1 step) to 74 s (3 steps) on 16 vCPUs (AMD EPYC), summing to 6.9 min."]}}